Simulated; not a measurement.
{"formula": "SnPO3F", "space_group": "P2_1/c", "property": "point defect", "of": {"defect": "In on Sn's site"}, "method": {"name": "r²SCAN+rVV10 supercell at one k-point, searched from several starting structures in PBEsol, corrected for its size, and set against HSE06's band edges", "program": "VASP 6.6.1, with our DFT code for the band edges and the permittivity, and pydefect 0.10.1 for the correction", "known_error": "Twenty donors' levels were 0.15 eV from measured ones on average, but the seven deeper than 0.1 eV were 0.4 off and the worst 1.4; formation energies were 0.5 eV off for Schottky and Frenkel pairs, nearly all in halides, and a like calculation of neutral oxygen vacancies was 0.8 eV off."}, "notes": ["Charges from +1 to −1 were calculated, in a supercell of 96 atoms whose images lie 10.3 Å apart. There, at one mean-value k-point, away from Γ, VASP relaxed ten defect structures with PBEsol, and then, with r²SCAN+rVV10, the best at each charge that the defect held. A relaxation stops, often at its first step in the second functional, once it is predicted to gain under 4 meV more in the first or 8 meV in the second, and that gain is counted. One that runs out of steps may have up to 50 meV left. The size correction (after Kumagai and Oba) uses a static permittivity of 7.8 to 8.9 by axis.", "The remaining notes are on the crystal's structure and ground state.", "The gap in r²SCAN+rVV10 is typically 20 to 30% too narrow, by our tests."], "caution": "Some of these results are doubtful; see the notes after them.", "structure": {"cell": {"a": 4.623, "b": 12.443, "c": 6.099, "beta": 98.1}, "sites": [["Sn", "4e", 0.0289, 0.1249, 0.2655], ["P", "4e", 0.4029, 0.6483, 0.8419], ["O", "4e", 0.2132, 0.7302, 0.7071], ["O", "4e", 0.2401, 0.5752, 0.9829], ["O", "4e", 0.3138, 0.1948, 0.5387], ["F", "4e", 0.4998, 0.5718, 0.6614]], "relaxed_in": "r²SCAN+rVV10", "starting_structure": "a calculated one from the Materials Project"}, "values": {"host_band_gap_eV": 4.45, "stable_charges": [1, 0, -1], "transition_levels": [{"charges": "+1/0", "above_valence_band_eV": 1.37, "below_conduction_band_eV": 3.08}, {"charges": "0/-1", "above_valence_band_eV": 1.9, "below_conduction_band_eV": 2.55}], "formation_energy_with_fermi_level_at_valence_band_top_eV": {"+1": -0.09, "0": 1.28, "-1": 3.18}, "formation_energy_with_fermi_level_in_mid_gap_eV": 0.96, "growth_for_these_energies": {"favours_the_defect": "most", "chemical_potentials_from_elements_at_0_K_eV": {"In": -0.89, "Sn": -0.49}, "in_equilibrium_with": ["elemental P", "solid SnP₂O₆F₂ from OQMD", "solid InF₃ from the Materials Project", "solid InPO₄ from the Materials Project"]}, "unpaired_electrons": {"+1": 0, "0": 1, "-1": 0}, "capture_of_a_carrier": {"charge_before": 0, "captures": "electron", "zero_phonon_line_eV": 2.55, "relaxation_energy_eV": 1.44, "mean_phonon_energy_meV": 56, "huang_rhys_factor": null, "classical_barrier_to_nonradiative_capture_eV": 0.22, "emission_peak_if_radiative_eV": 1.11, "emission_width_at_300_K_eV": 0.75}}, "ground_state": {"method": "r²SCAN+rVV10", "program": "our DFT code", "energy_above_hull_meV_per_atom": 0, "magnetic_order": "none"}, "notes_on_the_results": {"notes": ["Aligned by the mean electrostatic potential, HSE06's valence-band top lies 0.41 eV below r²SCAN+rVV10's, and its conduction-band bottom 0.37 eV above r²SCAN+rVV10's, whose gap is 3.67 eV with the supercell's settings. These values leave out spin–orbit coupling, which narrows the ground state's gap by 0.02 eV. Unless it is said below, a deep level stays put while those edges move, so its depth changes by that edge's shift.", "At a charge of −1, it has 3 O at 2.40 to 2.56 Å, where Sn had 3 O at 2.14 to 2.20 Å. At a charge of 0, with one unpaired electron and 67% of the atoms' spin on one In, it has 3 O at 2.13 to 2.19 Å, where Sn had 3 O at 2.14 to 2.20 Å. At a charge of +1, it has 6 O at 2.08 to 2.46 Å, where Sn had 3 O at 2.14 to 2.20 Å, and lies 0.4 Å off the site, and one O atom has moved 1.8 Å towards the defect's site.", "At a charge of 0 the defect can capture an electron from the conduction-band bottom, which frees 2.55 eV. The atoms then move, by 7.0 amu^½ Å in mass-weighted distance, and give 1.44 eV to phonons, so the emission peaks at 1.11 eV. Of that relaxation, 0.40 eV is the correction for the cell's size, mostly for the ions' polarisation beyond it. The motion and its forces are only those within the cell. By the forces that set off that motion, the phonons' mean energy is 56 meV, and so the Huang–Rhys factor is 26. That makes the band 0.67 eV wide at half its height in the cold, and 0.75 eV at 300 K. The two states' parabolas cross 0.22 eV up, which is the classical barrier to capture without light. Any error in HSE06's gap passes into these energies. Stiff modes rule the phonons' mean energy, and far softer ones the atoms' motion, so that Huang–Rhys factor can't be trusted. The electron is taken from its band's edge, though by this method it first traps itself in this crystal, by 0.50 eV, which would lower the zero-phonon line by as much. In our tests in GaN, this method's emission peaks were 0.15 to 0.9 eV too low.", "F₂ and O₂ are taken as no richer than at 1000 K and 1 bar, and all else is at 0 K. With the Fermi level less than 0.09 eV above the valence-band top, or less than 1.27 eV below the conduction-band bottom, its energy is below zero, so it would form until it had pushed the Fermi level back.", "Only the nearest neighbours are listed, so longer bonds may be left out. HSE06 often makes so wide a gap too narrow, by a few tenths of an eV or, in the widest, by over 2 eV, so levels may lie further from one edge or both than is given, and one just inside the true gap may be missed. The edges' error also passes into the formation energies of charged states, and of those with a shallow or localised carrier."]}, "run_times": {"this_property": ["Our DFT code, r²SCAN single point (24 atoms, 24 k-points): 14 s on 4 vCPUs (AMD EPYC).", "Our DFT code, r²SCAN single point (24 atoms, 112 k-points): 11 s on 16 vCPUs (AMD EPYC).", "Our DFT code, r²SCAN single point with band energies, 3 runs (24 atoms): from 7 s (24 k-points, bands at 24 k-points) to 13 s (56 k-points, bands at 4 k-points) on 16 vCPUs (AMD EPYC), summing to 33 s.", "Our DFT code, HSE06 single point with band energies (24 atoms, 18 k-points, bands at 1 k-point): 2.1 min on 16 vCPUs (AMD EPYC).", "Our DFT code, r²SCAN DFPT Γ-point phonons, permittivity and Born charges with their ground state (24 atoms, 24 k-points, further k-points of its own for the field's response): 65 s on 16 vCPUs (AMD EPYC).", "pydefect, finite-size charge corrections, 11 runs: 2 to 3 s each on 4 vCPUs (AMD EPYC), summing to 30 s.", "Its runs, timed or not, include those on the perfect crystal, and any on an element, but not those behind its hull of competing phases."]}}